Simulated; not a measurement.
{"formula": "Mg3IrBi", "space_group": "Pmma", "property": "orbital make-up of the electronic states", "method": {"name": "r²SCAN, with Löwdin's projections of the states", "program": "our DFT code", "known_error": "In our tests on 61 crystals, our DFT code and VASP agreed within 0.05 eV on a centre and 1 point on a share nine times in ten, but another choice of orbitals often changes a share by 10 to 60% of itself, and typically moves a centre by 0.1 eV, or by 0.3 for an early metal's d and 0.7 for a metal's p."}, "notes": ["Our DFT code projects the states on free atoms' orbitals, made orthogonal by Löwdin's method, and our own script averages over energy, so counts and shares are approximate.", "A shell's centre is the mean energy of the middle 80% of its filled states, over all its element's atoms, and its marks are the means around their 10% and 90% points. Its count includes its share of the bonds, so a formally empty shell has one too.", "Energies are from the Fermi level, and states are counted down to −12 eV, or −17 for Bi 6s and Bi 6p. A shell may have gaps between its marks, so its centre is a mean and needn't be a level. Weight in a distant band can pull a mark far out, and the centre too.", "Densities of states are of both spins, and are converged to about 5%, except beside narrow peaks and in dips. Those at the Fermi level are averaged over about 0.1 eV, so beside a steep edge they take in its tail.", "These states are calculated without spin–orbit coupling, which would split Bi 6p and Ir 5d."], "caution": "Some of these results are doubtful; see the notes after them.", "structure": {"cell": {"a": 8.71, "b": 3.104, "c": 8.022}, "sites": [["Mg", "2e", 0.25, 0, 0.0362], ["Mg", "4i", 0.0305, 0, 0.7316], ["Ir", "2b", 0, 0.5, 0], ["Bi", "2f", 0.25, 0.5, 0.4752]], "relaxed_in": "r²SCAN", "starting_structure": "a calculated one from the Alexandria database"}, "values": {"filled_shells": {"Ir 5d": {"electrons_per_atom": 8.8, "centre_eV": -2.06, "lower_mark_eV": -3.3, "upper_mark_eV": -0.9}, "Bi 6s": {"electrons_per_atom": 1.9, "centre_eV": -11.14, "lower_mark_eV": -12.6, "upper_mark_eV": -6.2}, "Bi 6p": {"electrons_per_atom": 4.2, "centre_eV": -2.89, "lower_mark_eV": -5.7, "upper_mark_eV": -0.7}}, "states_at_the_fermi_level_per_eV_per_atom": 0.28, "mean_states_per_eV_per_atom_in_ranges_from_the_fermi_level": {"−1.5 to 0 eV": 0.61, "−0.3 to 0 eV": 0.31, "0 to 0.3 eV": 0.26, "0 to 1.5 eV": 0.29}, "shares_at_the_fermi_level_percent": {"Bi 6p": 31, "Ir 5d": 23, "Bi 6s": 2, "the rest": 43}, "states_at_the_fermi_level_per_eV_per_atom_of_its_element": {"Ir 5d": 0.33, "Bi 6s": 0.035, "Bi 6p": 0.44}}, "ground_state": {"method": "r²SCAN", "program": "our DFT code", "energy_above_hull_meV_per_atom": 98, "magnetic_order": "none"}, "notes_on_the_results": {"notes": ["Within 1.5 eV of the Fermi level the density of states, per eV and atom and averaged over about 0.1 eV, is highest (1.32) at −1.45 eV. Within 1.5 eV of the Fermi level it is lowest (0.25) at +0.25 eV.", "The rest of the states lies in shells that aren't named, such as most elements' outer s, or in no orbital, as between the atoms. At the Fermi level it is so large that the named shells are a poor description. Most metals' empty p shells aren't projected on, so their neighbours' counts and shares take in part of that weight."]}, "run_times": {"this_property": ["Our DFT code, r²SCAN single point with density of states (10 atoms, 220 k-points, 1,344-point k-mesh for the density of states): 23 s on 16 vCPUs (AMD EPYC)."]}}